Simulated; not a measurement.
{"formula": "Ag2HgSnTe3S", "space_group": "Cm", "property": "point defect", "of": {"defect": "Te vacancy", "site": ["Te", "2a", 0.6351, 0, 0.1879]}, "method": {"name": "HSE06 supercell at one k-point, with the atoms held where r²SCAN+rVV10 left them after a search in PBEsol, and corrected for its size", "program": "VASP 6.6.1, with our DFT code for the band gap and the permittivities, and pydefect 0.10.1 for the correction", "known_error": "Seven anion vacancies' levels were 0.5 eV from measured ones on average."}, "notes": ["The remaining notes are on the crystal's structure and ground state.", "The ground state's two gaps alone don't show whether spin–orbit coupling has inverted the bands.", "r²SCAN+rVV10 puts Cu's and Ag's filled d levels too high, so such a compound's gap is typically 0.6 to 1.1 eV too narrow, and can close."], "caution": "Some of these results are doubtful; see the notes after them.", "values": {"host_band_gap_eV": 0.55, "stable_charges": [0], "further_charges_may_be_stable": true, "transition_levels": []}, "structure": {"cell": {"a": 8.739, "b": 8.94, "c": 7.628, "beta": 124.69}, "sites": [["Ag", "4b", 0, 0.219, 0], ["Hg", "2a", 0.5279, 0, 0.4713], ["Sn", "2a", 0.0243, 0, 0.4622], ["Te", "2a", 0.6351, 0, 0.1879], ["Te", "4b", 0.1214, 0.2446, 0.7298], ["S", "2a", 0.1451, 0, 0.2423]], "relaxed_in": "r²SCAN+rVV10", "starting_structure": "a calculated one from the Open Quantum Materials Database"}, "ground_state": {"method": "r²SCAN+rVV10", "program": "our DFT code", "energy_above_hull_meV_per_atom": 46, "magnetic_order": "none"}, "notes_on_the_results": {"notes": ["Charges from +2 to 0 were calculated, in a supercell of 48 atoms whose images lie 11.8 Å apart. There, at one mean-value k-point, away from Γ, VASP relaxed seven defect structures with PBEsol, and then, with r²SCAN+rVV10, the best at each charge that the defect held. A relaxation stops, often at its first step in the second functional, once it is predicted to gain under 4 meV more in the first or 8 meV in the second, and that gain is counted. One that runs out of steps may have up to 50 meV left. The size correction (after Kumagai and Oba) uses a static permittivity of 12.9 to 16.4 by axis, from our DFT code's perturbation theory with r²SCAN. That functional gives this crystal a direct gap of only 0.28 eV, so the permittivity is a rough one, from a coarse k-mesh that avoids the points of high symmetry. Of two sites it is on the one that is lowest at a charge of +2, by 0.07 eV in PBEsol. Its other charges were started only there, and on another site its levels may differ.", "VASP then ran HSE06 on one of the defect's structures and on the perfect cell, with the atoms held. Those are the states that were stable in r²SCAN or might become so, and the hybrid hasn't tested any other charge. The valence-band top is the perfect cell's highest level, moved by r²SCAN's step from its k-point to the true top, and the gap of 0.6 eV is HSE06's by our DFT code. These values leave out spin–orbit coupling, which narrows the ground state's gap by 0.10 eV.", "The defect is neutral at every Fermi level, with no level found in the gap. No positive state was found to be stable in the gap. No negative state was found to be stable in the gap.", "Counting from the valence-band top, the study from r²SCAN+rVV10's energies, in the same gap, has no level in the gap.", "At a charge of 0, its 2 nearest Ag (at first 2.80 Å away) move about 0.65 Å outwards, its nearest Hg (at first 2.80 Å away) moves about 0.85 Å outwards, and its nearest Sn (at first 2.80 Å away) moves about 0.6 Å inwards.", "No run was made at a negative charge, since the search stops where PBEsol shows no level of the defect's own for more electrons, so such a state isn't ruled out."]}, "run_times": {"this_property": ["Our DFT code, r²SCAN single point, 2 runs (8 atoms): 10 s (36 k-points) and 34 s (144 k-points) on 4 vCPUs (Intel Xeon).", "Our DFT code, r²SCAN single point with band energies (8 atoms, 100 k-points, bands at 147 k-points): 38 s on 16 vCPUs (Intel Xeon).", "Our DFT code, r²SCAN single point with band energies, 3 runs (8 atoms, 100 k-points): from 17 s (bands at 15 k-points) to 20 s (bands at 20 k-points) on 4 vCPUs, summing to 56 s.", "Our DFT code, HSE06 single point with band energies, 2 runs (8 atoms, 75 k-points): 3.3 min (bands at 5 k-points) and 3.8 min (bands at 4 k-points) on 16 vCPUs (AMD EPYC).", "Our DFT code, HSE06 single point (8 atoms, 75 k-points): 2.4 min on 16 vCPUs (AMD EPYC).", "Our DFT code, r²SCAN single point with band energies (8 atoms, 75 k-points, bands at 4 k-points): 21 s on 4 vCPUs (AMD EPYC).", "Our DFT code, r²SCAN DFPT permittivity and Born charges with their ground state (8 atoms, 32 k-points): 2.2 min on 16 vCPUs (AMD EPYC).", "Our DFT code, r²SCAN DFPT Γ-point phonons with their ground state (8 atoms, 32 k-points): 12 min on 16 vCPUs (AMD EPYC).", "pydefect, finite-size charge corrections, 4 runs: 2 to 3 s each on 4 vCPUs (AMD EPYC), summing to 10 s.", "Its runs, timed or not, include those on the perfect crystal, and the semilocal search for the defect's structures."]}}